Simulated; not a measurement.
{"compound": "Zr2(C6H18N4Si)2(NMe2)4", "formula": "C20H60N12Si2Zr2", "g_per_mol": 707.4, "ligands_with_charges_guessed_from_their_bond_lengths": {"C6H18N4Si": "CN(C)[Si]([N-2])(N(C)C)N(C)C, bound by 2 N to 2 metal atoms", "NMe2": "C[N-]C, bound by 1 N"}, "crystal": "The start is a measured structure (at 150 K, Samuel D. Cosham et al., 2011, doi:10.1021/ic2015644; COD 4327007). As it's used here, it's in C2/c and is made of molecules, with 2 C20H60N12Si2Zr2 in a primitive cell.", "method": "Plane-wave PAW DFT in VASP 6.6.1, at 520 eV, without spin–orbit coupling. rev-vdW-DF2 relaxed the crystal, with its cell and in its starting symmetry unless a mode at Γ proved clearly unstable, and the free molecule. r²SCAN-D4, r²SCAN+rVV10 and, in all but the dearest crystals, PBE0-D4 are single points on those structures. The compound is taken to stay this crystal and to evaporate whole: melting, other crystal forms, the loss of a ligand and decomposition weren't calculated, so a value doesn't show that it can be sublimed. Each molecule is in a cube that keeps it over 9 Å from its images, with a dipole correction. The crystal's k-mesh is 2×2×1 for its energies, in a primitive cell of 10.6×10.6×15.6 Å, and repeats over at least 10.5 Å for its relaxation. PBE0's exact exchange is cut off at 7 Å in both phases. No other size of molecule was tried in the vapour. Every method shares rev-vdW-DF2's harmonic vibrations. The crystal has no thermal expansion or disorder, which overstates the entropy of sublimation and the pressure. The gas is ideal, with one conformer and any mirror image. Above its melting point the real pressure is the liquid's, which is lower. The vibrations come from finite differences, of 0.015 Å in the gas and 0.015 Å in the crystal, in a cell of 192 atoms at one k-point, with Phonopy and no dipole–dipole correction. Imaginary modes count as real, and none as under 8 cm⁻¹. By our own approximation, each group that can turn has a weak further spring, so that its entropy tends to a free rotor's and doesn't grow without limit.", "known_errors": ["In a check against measurements, rev-vdW-DF2 met our marks for enthalpies and temperatures, but missed our mark for changes between like compounds. They're mostly halides, carbonyls, cyclopentadienyls and β-diketonates, with no amide or alkoxide. Some vibrations, single points and gases' shapes were redone after its first scores.", "On 69 measured crystals the enthalpy's mean error was 13% in rev-vdW-DF2, 13% in r²SCAN-D4, 19% in r²SCAN+rVV10 and 11% in PBE0-D4, with biases of +8%, +3%, +17% and +3%. Part of that is the measurements', as two of one compound differ by 13% on average, in the 39 that have several. In rev-vdW-DF2 the change between 92 like pairs was off by 14 kJ/mol (81% of its mean size), with the right sign in 40 of the 53 changes of 10 kJ/mol or more.", "On 29, the kelvins at which a measured pressure is reached were off by 8%, 12%, 8% and 12%, in that order of methods, and the pressures by a mean 1.0, 1.6, 1.0 and 1.7 powers of ten. For the 16 metal-organics, hypothetical packings included, log10 of the calculated pressure over the measured one averaged +1.2, +1.9, +0.1 and +2.4, and 9 M(acac)3's entropies of sublimation were 12 to 20% too high, which r²SCAN+rVV10's high enthalpies offset.", "Hypothetical packings were off by 24% in 25 enthalpies and 15% in 6 temperatures, in rev-vdW-DF2. The worst temperature, ZrBr4's, was off by -44%.", "A second DFT program, our DFT code, repeated 44 early crystals' static energies on the same structures. It differed by a mean 1.5% in r²SCAN+rVV10, but was always lower in rev-vdW-DF2: by 4 to 7% for compounds with carbon, and by up to 18% for halides.", "In small crystals, 680 eV (six tested) or finer grids (five) moved the static energies by 0.6% at most. Another 3 Å on the least vacuum and the mesh's least repeat (eleven) moved them by up to 0.3%, or 2% in SbI3. A larger cell for the vibrations moved six crystals' entropies by up to 1.6%, and their lowest optical modes by up to 7%, but in 39 whose first cell had forces of over 0.04 eV/Å it moved the entropy by up to 6%, and in 17 of those a low mode by 10 to 58%. ", "For a random 30 early molecules of over 35 atoms, a longer search of the gas's shapes, from another seed, gained at most 0.6 kJ/mol (0.3% of the static energy). "], "spin": {"net_unpaired_electrons": "0", "about": "No other spin of the crystal's own molecule was calculated. The monomer's spin was chosen separately."}, "sublimation": [{"change": "Zr2(C6H18N4Si)2(NMe2)4, crystal → Zr2(C6H18N4Si)2(NMe2)4, gas", "static_energy_kJ_per_mol": {"rev-vdW-DF2": 172.7, "r²SCAN-D4": 153.4, "r²SCAN+rVV10": 183.8, "PBE0-D4": 135.7, "range": "48.1 kJ/mol, 30% of their mean size"}, "enthalpy_at_298_K_kJ_per_mol": {"rev-vdW-DF2": 170.3, "r²SCAN-D4": 151.0, "r²SCAN+rVV10": 181.4, "PBE0-D4": 133.4, "range": "48.0 kJ/mol, 30% of their mean size"}, "entropy_at_298_K_and_1_bar_J_per_mol_K": 286, "zero_point_change_kJ_per_mol": -2.9}, {"change": "1/2 Zr2(C6H18N4Si)2(NMe2)4, crystal → ZrC10H30N6Si (the monomer), gas", "static_energy_kJ_per_mol": {"rev-vdW-DF2": 280.1, "r²SCAN-D4": 277.8, "r²SCAN+rVV10": 299.5, "PBE0-D4": 264.1, "range": "35.4 kJ/mol, 13% of their mean size"}, "enthalpy_at_298_K_kJ_per_mol": {"rev-vdW-DF2": 276.6, "r²SCAN-D4": 274.3, "r²SCAN+rVV10": 296.0, "PBE0-D4": 260.6, "range": "35.4 kJ/mol, 13% of their mean size"}, "entropy_at_298_K_and_1_bar_J_per_mol_K": 272, "zero_point_change_kJ_per_mol": -4.1}], "vapour_pressure_over_the_crystal": {"°C": [25, 175, 225, 275], "log10_Pa": {"r²SCAN-D4": [-6.5, 2.3, 4.0, 5.5], "r²SCAN+rVV10": [-11.8, -1.2, 0.8, 2.6], "PBE0-D4": [-3.4, 4.4, 5.9, 7.1]}, "K_at_which_it_is_133_Pa_(1_Torr)": {"rev-vdW-DF2": 501, "r²SCAN-D4": 443, "r²SCAN+rVV10": 535, "PBE0-D4": 391, "range": "144 K, 31% of their mean size"}, "share_of_the_molecules_there": {"Zr2(C6H18N4Si)2(NMe2)4": {"rev-vdW-DF2": 1.0, "r²SCAN-D4": 1.0, "r²SCAN+rVV10": 1.0, "PBE0-D4": 1.0}, "ZrC10H30N6Si (the monomer)": {"rev-vdW-DF2": 1.5e-12, "r²SCAN-D4": 5.3e-16, "r²SCAN+rVV10": 1.1e-12, "PBE0-D4": 1.8e-18}}}, "parts_of_the_first_static_energy_kJ_per_mol": {"parting_the_rigid_molecules_in_rev-vdW-DF2": 178.7, "their_relaxing_in_the_gas_in_rev-vdW-DF2": -6.0, "the_D4_term_of_r²SCAN-D4": 109.7, "the_D4_term_of_PBE0-D4": 167.4}, "in_rev-vdW-DF2": {"mean_bonds_Å": {"measured": {"Zr–N": 2.181, "Zr to Zr (bridged, and perhaps no bond)": 3.19}, "relaxed_crystal": {"Zr–N": 2.195, "Zr to Zr (bridged, and perhaps no bond)": 3.197}, "gas": {"Zr–N": 2.192, "Zr to Zr (bridged, and perhaps no bond)": 3.197}}, "crystal": {"density_g_per_cm3": 1.394, "short_contacts_between_molecules_Å": {"H···H": 2.2, "C···H": 2.79, "N···H": 2.84}, "lowest_optical_modes_at_Γ_cm-1": "22 23 24 35 36 39 43 44 46 46 49 49", "space_group": "C2/c", "hall_symbol": "-C 2yc", "cell_Å_and_degrees": [16.911, 12.743, 15.649, 90.0, 90.901, 90.0], "fractional_sites": "Zr 0.3257 0.6757 0.5107; Si 0.6857 0.0343 0.4854; N 0.6566 0.9983 0.3827; N 0.6254 0.9874 0.5656; N 0.3968 0.6590 0.4039; N 0.3792 0.6533 0.6295; N 0.7023 0.1647 0.4927; N 0.7823 0.9781 0.5054; C 0.6421 0.8904 0.3574; C 0.6480 0.0711 0.3120; C 0.6097 0.8762 0.5756; C 0.5616 0.0522 0.5985; C 0.3656 0.6868 0.3199; C 0.4773 0.6215 0.3994; C 0.8505 0.1265 0.7132; C 0.8008 0.9230 0.5858; C 0.8231 0.9271 0.4342; C 0.4603 0.6907 0.6325; H 0.5813 0.8796 0.3312; H 0.6492 0.8364 0.4119; H 0.6835 0.8647 0.3071; H 0.6876 0.0502 0.2585; H 0.6619 0.1513 0.3333; H 0.5866 0.0704 0.2856; H 0.6004 0.8563 0.6436; H 0.6597 0.8287 0.5534; H 0.5559 0.8508 0.5394; H 0.5033 0.0304 0.5700; H 0.5731 0.1356 0.5852; H 0.5570 0.0423 0.6686; H 0.4028 0.7471 0.2886; H 0.3051 0.7189 0.3242; H 0.8630 0.1180 0.2761; H 0.4825 0.5525 0.3561; H 0.4998 0.5969 0.4629; H 0.5182 0.6826 0.3747; H 0.8844 0.0605 0.7424; H 0.7878 0.1030 0.7096; H 0.3555 0.6936 0.7585; H 0.7905 0.8373 0.5794; H 0.7632 0.9524 0.6371; H 0.8633 0.9348 0.6045; H 0.8877 0.9283 0.4453; H 0.8101 0.9682 0.3740; H 0.8048 0.8439 0.4271; H 0.4681 0.7590 0.6760; H 0.4792 0.7168 0.5684; H 0.5025 0.6289 0.6541"}, "gas": {"Zr2(C6H18N4Si)2(NMe2)4": {"search": "The learned potential OrbMol-v2 relaxed 40 shaken starts, with any groups turned, and no other isomer tried. DFT relaxed the shape that it has in the crystal's start, and the potential's lowest. They ended within 0.3 kJ/mol.", "ligand_atoms_at_bonding_distance": "Zr has 5 N (×2)", "dipole_D": 0.0, "symmetry_within_0.3_Å": {"symmetry_number": 1}, "lowest_modes_cm-1": "13 19 21 27 33 43 46 52 58 62 68 70", "structure_Å": "Zr 0.602 1.140 -0.945; Zr -0.602 -1.140 0.945; Si 1.562 1.706 1.852; Si -1.562 -1.706 -1.852; N 2.952 0.927 2.538; N 0.739 2.704 3.001; N -2.952 -0.927 -2.538; N -0.739 -2.704 -3.001; N 2.249 0.649 -2.128; N -2.249 -0.649 2.128; N -0.638 2.654 -1.630; N 0.638 -2.654 1.630; N 0.561 0.588 1.081; N -0.561 -0.588 -1.081; N 2.059 2.776 0.475; N -2.059 -2.776 -0.475; C 3.874 1.607 3.431; C 3.487 -0.326 2.036; C 1.256 3.938 3.562; C -0.330 2.130 3.805; C -3.874 -1.607 -3.431; C -3.487 0.326 -2.036; C -1.256 -3.938 -3.562; C 0.330 -2.130 -3.805; C 3.069 -0.506 -1.819; C 2.765 1.385 -3.263; C -3.069 0.506 1.819; C -2.765 -1.385 3.263; C -1.546 3.555 -0.955; C 1.546 -3.555 0.955; C 1.554 4.150 0.341; C 3.471 2.725 0.061; C -1.554 -4.150 -0.341; C -3.471 -2.725 -0.061; C -0.784 2.698 -3.075; C 0.784 -2.698 3.075; H 4.143 0.956 4.285; H 3.425 2.522 3.839; H 4.822 1.887 2.923; H 4.400 -0.182 1.417; H 2.728 -0.842 1.433; H 3.770 -0.990 2.877; H 0.479 4.729 3.570; H 2.109 4.315 2.979; H 1.597 3.807 4.611; H 0.009 1.886 4.834; H -0.707 1.210 3.334; H -1.174 2.842 3.896; H -4.143 -0.956 -4.285; H -3.425 -2.522 -3.839; H -4.822 -1.887 -2.923; H -4.400 0.182 -1.417; H -2.728 0.842 -1.433; H -3.770 0.990 -2.877; H -0.479 -4.729 -3.570; H -2.109 -4.315 -2.979; H -1.597 -3.807 -4.611; H -0.009 -1.886 -4.834; H 0.707 -1.210 -3.334; H 1.174 -2.842 -3.896; H 3.154 -1.195 -2.686; H 2.636 -1.081 -0.983; H 4.106 -0.220 -1.531; H 3.808 1.731 -3.093; H 2.154 2.280 -3.469; H 2.781 0.768 -4.188; H -3.154 1.195 2.686; H -2.636 1.081 0.983; H -4.106 0.220 1.531; H -3.808 -1.731 3.093; H -2.154 -2.280 3.469; H -2.781 -0.768 4.188; H -1.334 4.620 -1.194; H -1.473 3.436 0.138; H -2.602 3.366 -1.244; H 1.334 -4.620 1.194; H 1.473 -3.436 -0.138; H 2.602 -3.366 1.244; H 2.226 4.878 0.837; H 0.558 4.236 0.792; H 1.481 4.431 -0.725; H 3.576 3.075 -0.979; H 3.856 1.698 0.113; H 4.103 3.372 0.703; H -2.226 -4.878 -0.837; H -0.558 -4.236 -0.792; H -1.481 -4.431 0.725; H -3.576 -3.075 0.979; H -3.856 -1.698 -0.113; H -4.103 -3.372 -0.703; H -1.830 2.504 -3.392; H -0.157 1.924 -3.559; H -0.483 3.680 -3.500; H 1.830 -2.504 3.392; H 0.157 -1.924 3.559; H 0.483 -3.680 3.500"}, "ZrC10H30N6Si (the monomer)": {"search": "The learned potential OrbMol-v2 relaxed 40 shaken starts, with its groups turned and its ligands swung about the metal. DFT relaxed the shape that it has in the crystal's start, and the potential's lowest. They ended within 0.3 kJ/mol. The potential then pulled loose donor atoms onto the metal, and searched again if that helped. DFT relaxed the result, which gained under 0.3 kJ/mol, if anything. A longer search with the potential, from another seed, then proposed a form. DFT relaxed that, which gained under 0.3 kJ/mol, if anything.", "net_unpaired_electrons": 0, "ligand_atoms_at_bonding_distance": "Zr has 4 N", "dipole_D": 3.63, "symmetry_within_0.3_Å": {"symmetry_number": 1, "is_chiral": true}, "lowest_modes_cm-1": "18 26 38 41 44 56 68 74 89 103 112 125", "structure_Å": "Zr -1.194 -0.011 -0.363; Si 1.214 0.255 1.017; N -0.417 0.517 1.309; N 1.932 -0.918 2.065; N 2.177 1.677 0.803; N -2.225 -1.824 -0.330; N -1.606 1.573 -1.655; N 1.078 -0.494 -0.712; C 3.344 -1.242 2.104; C 1.123 -1.826 2.860; C 3.529 1.733 0.285; C 1.795 2.891 1.512; C -2.374 -2.723 0.802; C -2.867 -2.362 -1.516; C -1.156 2.940 -1.430; C 1.612 0.209 -1.892; C 1.353 -1.941 -0.811; C -2.329 1.465 -2.910; H 3.724 -1.237 3.145; H 3.937 -0.516 1.533; H 3.551 -2.253 1.689; H 1.169 -2.871 2.479; H 0.077 -1.491 2.854; H 1.478 -1.846 3.908; H 3.644 2.576 -0.426; H 3.789 0.810 -0.253; H 4.283 1.879 1.088; H 2.452 3.087 2.384; H 0.759 2.803 1.869; H 1.863 3.770 0.840; H -3.443 -2.915 1.034; H -1.905 -2.295 1.700; H -1.906 -3.711 0.604; H -2.446 -3.351 -1.800; H -2.734 -1.690 -2.383; H -3.959 -2.504 -1.374; H -0.476 3.282 -2.240; H -0.616 3.016 -0.474; H -2.007 3.652 -1.402; H 2.688 -0.009 -2.034; H 1.487 1.293 -1.772; H 1.085 -0.110 -2.810; H 0.907 -2.360 -1.730; H 0.928 -2.472 0.052; H 2.442 -2.136 -0.839; H -3.225 2.120 -2.930; H -2.674 0.432 -3.084; H -1.697 1.756 -3.776"}}}, "doubts": ["Some of these results are doubtful; see the notes after them."], "notes_on_the_results": {"doubts": ["Free Zr2(C6H18N4Si)2(NMe2)4 has 1 mode under 15 cm⁻¹ in size. Unless it's only a group's turning, such a mode swings too far in the harmonic model, and each may overstate the pressure two to four times."]}, "run_times": ["r²SCAN single point on a molecule, to choose its spin, in VASP (96 atoms): 101 s on 32 vCPUs (AMD EPYC).", "rev-vdW-DF2 relaxation of a crystal and its cell in VASP (192 atoms): 1,138 s on 16 vCPUs (AMD EPYC).", "rev-vdW-DF2 force constants of a crystal by finite differences in VASP, 4 runs (192 atoms): 5,522 to 7,367 s each on 16 vCPUs (AMD EPYC).", "phonons and free energies from the force constants, in Phonopy (192 atoms): 9 s on 4 vCPUs (Intel Xeon).", "single points on a crystal, up to r²SCAN+rVV10, in VASP (192 atoms): 1,170 s on 16 vCPUs (AMD EPYC).", "single points on a crystal, up to PBE0, in VASP (192 atoms): 3,917 s on 32 vCPUs (AMD EPYC).", "rev-vdW-DF2 single point on a molecule in its crystal's shape, in VASP (96 atoms): 224 s on 32 vCPUs (AMD EPYC).", "a search of a molecule's shapes, with the learned potential OrbMol-v2, 4 runs (48 to 96 atoms): 90 to 580 s each on 8 vCPUs (AMD EPYC, Intel Xeon).", "rev-vdW-DF2 relaxation of a molecule in VASP, 2 runs (96 atoms): 1,036 to 1,550 s each on 32 vCPUs (AMD EPYC).", "rev-vdW-DF2 force constants of a molecule by finite differences in VASP, 15 runs (96 atoms): 1,187 to 1,656 s each on 32 vCPUs (AMD EPYC, Intel Xeon).", "single points on a molecule, up to r²SCAN+rVV10, in VASP (96 atoms): 777 s on 32 vCPUs (AMD EPYC).", "single points on a molecule, up to PBE0, in VASP (96 atoms): 587 s on 32 vCPUs (AMD EPYC).", "r²SCAN single point on a molecule, to choose its spin, in VASP, 2 runs (48 atoms): 78 to 264 s each on 16 vCPUs (AMD EPYC).", "rev-vdW-DF2 relaxation of a molecule in VASP, 4 runs (48 atoms): 567 to 1,021 s each on 16 vCPUs (AMD EPYC, Intel Xeon).", "rev-vdW-DF2 force constants of a molecule by finite differences in VASP, 8 runs (48 atoms): 1,769 to 3,386 s each on 16 vCPUs (AMD EPYC, Intel Xeon).", "single points on a molecule, up to r²SCAN+rVV10, in VASP (48 atoms): 709 s on 16 vCPUs (AMD EPYC).", "single points on a molecule, up to PBE0, in VASP (48 atoms): 461 s on 16 vCPUs (Intel Xeon)."]}